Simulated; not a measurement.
{"formula": "BeSnN2", "space_group": "Pna2_1", "property": "Seebeck coefficient against doping and temperature", "of": {"carriers": "holes"}, "method": {"name": "Boltzmann equation at a constant relaxation time, on HSE06's bands with spin–orbit coupling, as our own script fitted them to its levels and r²SCAN's", "program": "The DFT code and BoltzTraP2 26.3.1", "known_error": "In our only tests with gaps over 1 eV in r²SCAN, on three oxides and TiCoSb, whose gaps reach 2.2 eV, it fell short of all 14 measured coefficients, typically by a third."}, "notes": ["BoltzTraP2 interpolated the bands from 124 k-points that symmetry leaves distinct, and misses further points near the edges by about 1 meV.", "Each mass is that of one parabolic band with as many holes and the same conductivity or Seebeck coefficient.", "The values without an axis are for grains of all orientations side by side.", "While one sign of carrier conducts, the coefficient depends on how the relaxation time changes with energy, and not on its length. The second set of values has scattering in proportion to the density of states, which in doped crystals missed measurements by more, nearly always falling short, and sometimes had the wrong sign.", "Doping only moves the Fermi level in the static crystal's bands, which is crude at 10²¹ per cm³. Phonon drag and polarons are left out, and whether the crystal can be so doped or so heated isn't calculated.", "The remaining notes are on the crystal's structure and ground state.", "The gap in r²SCAN is typically 20 to 30% too narrow, by our tests."], "structure": {"cell": {"a": 5.502, "b": 6.236, "c": 5.101}, "sites": [["Be", "4a", 0.0747, 0.1244, 0], ["Sn", "4a", 0.1036, 0.6223, 0.0032], ["N", "4a", 0.0527, 0.1014, 0.6532], ["N", "4a", 0.1032, 0.6472, 0.5959]], "relaxed_in": "r²SCAN", "starting_structure": "a guess, made by putting other elements into another crystal's structure, and relaxing or resizing it with learned potentials"}, "values": {"net_doping_per_cm3": [1e+18, 1e+19, 1e+20, 1e+21], "seebeck_coefficient_microvolt_per_K": {"300 K": [500, 306, 142, 71], "600 K": [638, 442, 258, 126], "900 K": [721, 524, 332, 166]}, "seebeck_coefficient_with_scattering_by_density_of_states_microvolt_per_K": {"300 K": [428, 236, 73, 38], "600 K": [539, 342, 160, 68], "900 K": [616, 419, 230, 100]}, "seebeck_coefficient_by_axis_microvolt_per_K": {"a": {"300 K": [539, 344, 176, 76], "600 K": [677, 479, 290, 132], "900 K": [745, 548, 352, 172]}, "b": {"300 K": [482, 287, 118, 60], "600 K": [603, 406, 224, 109], "900 K": [687, 489, 299, 149]}, "c": {"300 K": [535, 341, 174, 80], "600 K": [681, 484, 296, 138], "900 K": [754, 556, 361, 181]}}, "conductivity_over_relaxation_time_1e18_per_ohm_m_s": {"300 K": [0.031, 0.3, 2.6, 20], "600 K": [0.024, 0.24, 2.3, 21], "900 K": [0.022, 0.22, 2.2, 20]}, "conductivity_over_relaxation_time_by_axis_1e18_per_ohm_m_s": {"a": {"300 K": [0.016, 0.16, 1.7, 20], "600 K": [0.018, 0.18, 1.8, 20], "900 K": [0.019, 0.19, 1.9, 19]}, "b": {"300 K": [0.062, 0.6, 4.6, 23], "600 K": [0.039, 0.38, 3.4, 23], "900 K": [0.03, 0.3, 2.8, 23]}, "c": {"300 K": [0.015, 0.15, 1.5, 19], "600 K": [0.017, 0.17, 1.7, 19], "900 K": [0.018, 0.18, 1.8, 19]}}, "fermi_level_below_the_valence_band_top_eV": {"300 K": [-0.09, -0.03, 0.05, 0.21], "600 K": [-0.24, -0.12, 0.01, 0.2], "900 K": [-0.43, -0.25, -0.06, 0.17]}, "conductivity_mass_in_electron_masses": {"300 K": [0.91, 0.93, 1.1, 1.4], "600 K": [1.2, 1.2, 1.2, 1.4], "900 K": [1.3, 1.3, 1.3, 1.4]}, "seebeck_mass_in_electron_masses": {"300 K": [1.1, 1.1, 1.2, 2.4], "600 K": [1.5, 1.6, 1.7, 2.4], "900 K": [1.9, 2.0, 2.0, 2.4]}, "highest_power_factor_over_relaxation_time_1e10_W_per_m_K2_s": {"300 K": 10, "600 K": 32, "900 K": 57}, "doping_at_that_power_factor_per_cm3": {"300 K": 1e+21, "600 K": 1e+21, "900 K": 1e+21}, "seebeck_coefficient_at_that_power_factor_microvolt_per_K": {"300 K": 71, "600 K": 126, "900 K": 166}, "with_a_coefficient_of_at_least_100_microvolt_per_K": {"highest_power_factor_over_relaxation_time_1e10_W_per_m_K2_s": {"300 K": 7.0}, "doping_at_that_power_factor_per_cm3": {"300 K": 3e+20}, "seebeck_coefficient_at_that_power_factor_microvolt_per_K": {"300 K": 100}}, "gap_of_these_bands_eV": 2.56}, "ground_state": {"method": "r²SCAN", "program": "dft", "energy_above_hull_meV_per_atom": 57, "magnetic_order": "none"}, "notes_on_the_results": {"notes": ["The bands are r²SCAN's, corrected by a fit to HSE06's own levels at 42 k-points. Near the edges the fit misses a point that is left out of it by about 2 meV, on average.", "The bands have a gap of 2.56 eV, against a gap of 1.80 eV in r²SCAN with spin–orbit coupling.", "Within 0.3 eV of their top, the valence bands have maxima at Γ (one valley), at Γ (one valley, 0.12 eV lower) and at Γ (one valley, 0.14 eV lower).", "The highest power factor is sought among the dopings of 10¹⁷ to 10²¹ per cm³ that give the coefficient the carriers' own sign, and leave the Fermi level within 0.5 eV of the gap. At 300, 600 and 900 K it is still rising at one of those limits. At 300 K its coefficient is under 100 μV/K in size, so the carriers' own conduction of heat would leave a poor thermoelectric."]}, "run_times": {"this_property": ["r²SCAN+SOC single point with band energies, 4 runs (16 atoms, 54 k-points): from 7 s (bands at 10 k-points) to 19 s (bands at 60 k-points) on 16 vCPUs (AMD EPYC), summing to 51 s.", "Gaussian-process model of a hybrid's correction to the bands, 3 runs: 1 to 2 s each on 4 vCPUs (AMD EPYC), summing to 4 s.", "HSE06+SOC single point with band energies, 2 runs (16 atoms, 24 k-points, light settings): 98 s (bands at 18 k-points) and 1.8 min (bands at 14 k-points) on 16 vCPUs (AMD EPYC).", "BoltzTraP2, band interpolation and Boltzmann transport (16 atoms, 12 bands, 124 irreducible k-points): 5 s on 4 vCPUs (AMD EPYC).", "BoltzTraP2, band interpolation and search for valleys (16 atoms, 12 bands, 124 irreducible k-points): 3 s on 4 vCPUs (AMD EPYC).", "Together these used 69 vCPU-minutes."]}}